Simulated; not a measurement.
{"formula": "LaCuOTe", "space_group": "P4/nmm", "property": "spin–orbit splittings at the band edges", "method": {"name": "r²SCAN with spin–orbit coupling", "program": "dft", "known_error": "In our tests on 11 semiconductors with no atom heavier than tellurium, r²SCAN's split-off energies were typically 5% under the measured ones (in Carrier and Wei, arXiv:cond-mat/0403409), while its gaps are usually too narrow, and its spin splittings have had only one test against measurement (Sakano et al., arXiv:1205.3005)."}, "notes": ["The bands, and so the gap, were made self-consistent with spin–orbit coupling, with no atom moved.", "The crystal has an inversion, which with time reversal keeps every level twofold, so no band's spins are split.", "The remaining notes are on the crystal's structure and ground state.", "r²SCAN puts Cu's and Ag's filled d levels too high, so such a compound's gap is typically 0.6 to 1.1 eV too narrow, and can close.", "With spin–orbit coupling a gap in r²SCAN is usually too narrow, so it needn't be nearer the real one than the gap without."], "caution": "Some of these results are doubtful; see the notes after them.", "structure": {"origin_choice": 2, "cell": {"a": 4.178, "c": 9.378}, "sites": [["La", "2c", 0.25, 0.25, 0.3737], ["Cu", "2a", 0.75, 0.25, 0], ["O", "2b", 0.75, 0.25, 0.5], ["Te", "2c", 0.25, 0.25, 0.8266]], "relaxed_in": "r²SCAN", "starting_structure": "a calculated one from the Materials Project"}, "values": {"r²SCAN_gap_without_the_coupling_eV": 1.49, "r²SCAN_gap_with_the_coupling_eV": 1.32, "valence_top_at": "Γ", "conduction_bottom_at": "Γ", "valence_spin_splitting_meV": 0, "valence_spin_splitting_coefficient_α_eV_Å": 0, "conduction_spin_splitting_meV": 0, "conduction_spin_splitting_coefficient_α_eV_Å": 0}, "measured": ["The measured band gap is 2.31 eV, an indirect gap, at 293 K, by optical absorption, on a single crystal, taken here to be of the form with space group P4/nmm (Liu et al., Journal of Solid State Chemistry, 2007).", "A measured gap includes the effects of vibrations and of spin–orbit coupling, which usually narrow it, and an optical one is lower again by the exciton's binding. Where the gap is indirect, a value that isn't said to be direct or indirect may be the lowest direct gap.", "Measured: band gap 2.4 eV (indirect).", "Measured: band gap 2.4 eV (powder, optical measurement).", "Measured: band gap 2.3 eV (ZrCuSiAs type, direct)."], "ground_state": {"method": "r²SCAN", "program": "dft", "energy_above_hull_meV_per_atom": 9, "magnetic_order": "none"}, "notes_on_the_results": {"notes": ["Without the coupling, the valence edge at Γ has three levels within 741 meV. With it, the second pair of levels there lies 276 meV lower than the first, and the third 981 meV lower. The closest fit to one threefold level has a split-off energy of 485 meV. That doesn't count as a value, since levels so far apart may be unrelated, and fit by chance.", "Without the coupling, the conduction edge isn't a threefold level that lies clear of the other bands, so it gets no split-off energy."]}, "run_times": {"this_property": ["r²SCAN+SOC single point with band energies (8 atoms, 64 k-points, with a search for the band edges): 50 s on 16 vCPUs (AMD EPYC)."]}}